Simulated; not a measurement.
{"formula": "Y3ONS2", "space_group": "C2/m", "property": "point defect", "of": {"defect": "O vacancy"}, "method": {"name": "DD-RSH-CAM supercell at one k-point, with the atoms held where r²SCAN left them after a search in PBEsol, and corrected for its size", "program": "VASP 6.6.1, with our DFT code for the band gap and the permittivities, and pydefect 0.10.1 for the correction", "known_error": "Seven anion vacancies' levels were 0.2 eV from measured ones on average."}, "notes": ["Charges from +2 to 0 were calculated, in a supercell of 56 atoms whose images lie 9.5 Å apart. There, at one mean-value k-point, away from Γ, VASP relaxed five defect structures with PBEsol, and then, with r²SCAN, the best at each charge that the defect held. A relaxation stops, often at its first step in the second functional, once it is predicted to gain under 4 meV more in the first or 8 meV in the second, and that gain is counted. One that runs out of steps may have up to 50 meV left. The size correction (after Kumagai and Oba) uses a static permittivity of 12.4 to 14.9 by axis.", "In our tests on nine oxides of Zn, Cd or main-group metals, DD-RSH-CAM's gap was always wider than the measured one, by 0.7 eV on average. So this gap may be too wide, and levels may lie nearer one edge or both than is given.", "The remaining notes are on the crystal's structure and ground state.", "The gap in r²SCAN is typically 20 to 30% too narrow, by our tests."], "caution": "Some of these results are doubtful; see the notes after them.", "structure": {"cell": {"a": 15.134, "b": 3.825, "c": 9.522, "beta": 99.54}, "sites": [["Y", "4i", 0.0524, 0, 0.2625], ["Y", "4i", 0.1967, 0, 0.672], ["Y", "4i", 0.3895, 0, 0.0555], ["O", "4i", 0.4599, 0, 0.8613], ["N", "4i", 0.0951, 0, 0.8055], ["S", "4i", 0.2152, 0, 0.1519], ["S", "4i", 0.3648, 0, 0.5302]], "relaxed_in": "r²SCAN", "starting_structure": "a calculated one, made by putting other elements into a structure from the Materials Project or the Crystallography Open Database and relaxing it with the learned potential PET-OMat"}, "values": {"host_band_gap_eV": 3.81, "stable_charges": [2, 1, 0], "further_charges_may_be_stable": true, "transition_levels": [{"charges": "+2/+1", "above_valence_band_eV": 2.37, "below_conduction_band_eV": 1.44}, {"charges": "+1/0", "above_valence_band_eV": 3.14, "below_conduction_band_eV": 0.66}]}, "ground_state": {"method": "r²SCAN", "program": "our DFT code", "energy_above_hull_meV_per_atom": 7, "magnetic_order": "none"}, "notes_on_the_results": {"notes": ["VASP then ran DD-RSH-CAM on three of the defect's structures and on the perfect cell, with the atoms held. Those are the states that were stable in r²SCAN or might become so, and the hybrid hasn't tested any other charge. The valence-band top is the perfect cell's highest level, moved by r²SCAN's step from its k-point to the true top, and the gap of 3.8 eV is DD-RSH-CAM's by our DFT code. DD-RSH-CAM's share of exact exchange falls from 100% at short range to 18% at long range, which is the inverse of the crystal's electronic permittivity, and is half way between at 0.4 Å.", "As the Fermi level rises through the gap, the defect's charge goes from +2 to +1, then 0. (+2/+1) lies 2.37 eV above the valence-band top and 1.44 eV below the conduction-band bottom. (+1/0) lies 3.14 eV above the valence-band top and 0.66 eV below the conduction-band bottom. No negative state was found to be stable in the gap.", "Counting from the valence-band top, the study from r²SCAN's energies, in HSE06's gap of 3.2 eV, has (+2/+1) at 1.97 eV; (+1/0) at 2.74 eV. That puts (+2/+1) 1.27 eV and (+1/0) 0.50 eV below HSE06's conduction-band bottom.", "At a charge of +2, its 4 nearest Y (at first 2.24 to 2.29 Å away) move about 0.25 Å outwards, and its nearest O (at first 2.72 Å away) moves about 0.3 Å inwards. At a charge of +1, with one unpaired electron and 82% of the atoms' spin on four Y, its 4 nearest Y (at first 2.24 to 2.29 Å away) move about 0.15 Å outwards, and its nearest O (at first 2.72 Å away) moves about 0.15 Å inwards. At a charge of 0, its 4 nearest Y (at first 2.24 to 2.29 Å away) move about 0.1 Å outwards, and its nearest O (at first 2.72 Å away) moves about 0.1 Å inwards.", "No run was made at a negative charge, since the search stops where PBEsol shows no level of the defect's own for more electrons, so such a state isn't ruled out."]}, "run_times": {"this_property": ["Our DFT code, r²SCAN DFPT permittivity and Born charges with their ground state (14 atoms, 60 k-points, further k-points of its own for the field's response): 26 s on 16 vCPUs (Intel Xeon).", "Our DFT code, RPA@r²SCAN dielectric matrix at one q-point with its ground state (14 atoms, 3 k-points, 1,134 empty bands, 150 eV screening cutoff): 13 s on 16 vCPUs (AMD EPYC).", "Our DFT code, DD-RSH-CAM single point (14 atoms, 36 k-points): 79 s on 16 vCPUs (AMD EPYC).", "Our DFT code, DD-RSH-CAM's screened stand-in single point with band energies (14 atoms, 36 k-points, bands at 3 k-points): 68 s on 16 vCPUs (AMD EPYC).", "Our DFT code, r²SCAN single point (14 atoms, 36 k-points): 8 s on 4 vCPUs (AMD EPYC).", "Our DFT code, HSE06 single point with band energies (14 atoms, 36 k-points, bands at 3 k-points): 80 s on 16 vCPUs (AMD EPYC).", "Our DFT code, r²SCAN single point with band energies (14 atoms, 81 k-points, bands at 4 k-points): 13 s on 4 vCPUs (AMD EPYC).", "Our DFT code, r²SCAN DFPT Γ-point phonons, permittivity and Born charges with their ground state (14 atoms, 60 k-points, further k-points of its own for the field's response): 60 s on 16 vCPUs (AMD EPYC).", "pydefect, finite-size charge corrections, 7 runs: 2 to 3 s each on 4 vCPUs, summing to 17 s.", "Its runs, timed or not, include those on the perfect crystal, and the semilocal search for the defect's structures."]}}